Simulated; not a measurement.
{"formula": "ScCuP2", "space_group": "P4/nmm", "property": "orbital make-up of the electronic states", "method": {"name": "r²SCAN, with Löwdin's projections of the states", "program": "our DFT code", "known_error": "In our tests on 61 crystals, our DFT code and VASP agreed within 0.05 eV on a centre and 1 point on a share nine times in ten, but another choice of orbitals often changes a share by 10 to 60% of itself, and typically moves a centre by 0.1 eV, or by 0.3 for an early metal's d and 0.7 for a metal's p."}, "notes": ["Our DFT code projects the states on free atoms' orbitals, made orthogonal by Löwdin's method, and our own script averages over energy, so counts and shares are approximate.", "A shell's centre is the mean energy of the middle 80% of its filled states, over all its element's atoms, and its marks are the means around their 10% and 90% points. Its count includes its share of the bonds, so a formally empty shell has one too.", "Energies are from the Fermi level, and states are counted down to −12 eV, or −17 for Sc 3d and P 3p. A shell may have gaps between its marks, so its centre is a mean and needn't be a level. Weight in a distant band can pull a mark far out, and the centre too.", "Densities of states are of both spins, and are converged to about 5%, except beside narrow peaks and in dips. Those at the Fermi level are averaged over about 0.1 eV, so beside a steep edge they take in its tail.", "The rest of the states lies in shells that aren't named, such as most elements' outer s, or in no orbital, as between the atoms. Most metals' empty p shells aren't projected on, so their neighbours' counts and shares take in part of that weight.", "The d shell of Sc is wide enough to take in part of the neighbours' states, so its weight in the filled states and at the Fermi level can be too high."], "values": {"filled_shells": {"Sc 3d": {"electrons_per_atom": 2.0, "centre_eV": -2.8, "lower_mark_eV": -8.5, "upper_mark_eV": -0.7}, "Cu 3d": {"electrons_per_atom": 9.7, "centre_eV": -3.52, "lower_mark_eV": -5.1, "upper_mark_eV": -1.8}, "P 3p": {"electrons_per_atom": 3.8, "centre_eV": -3.81, "lower_mark_eV": -7.4, "upper_mark_eV": -1.0}}, "states_at_the_fermi_level_per_eV_per_atom": 0.19, "mean_states_per_eV_per_atom_in_ranges_from_the_fermi_level": {"−1.5 to 0 eV": 0.47, "−0.3 to 0 eV": 0.18, "0 to 0.3 eV": 0.19, "0 to 1.5 eV": 0.2}, "shares_at_the_fermi_level_percent": {"P 3p": 55, "Sc 3d": 23, "Cu 3d": 11, "the rest": 11}, "states_at_the_fermi_level_per_eV_per_atom_of_its_element": {"Sc 3d": 0.18, "Cu 3d": 0.089, "P 3p": 0.21}}, "structure": {"origin_choice": 2, "cell": {"a": 3.579, "c": 9.369}, "sites": [["Sc", "2c", 0.25, 0.25, 0.2732], ["Cu", "2a", 0.75, 0.25, 0], ["P", "2b", 0.75, 0.25, 0.5], ["P", "2c", 0.25, 0.25, 0.8332]], "relaxed_in": "r²SCAN", "starting_structure": "a calculated one from the Alexandria database"}, "ground_state": {"method": "r²SCAN", "program": "our DFT code", "energy_above_hull_meV_per_atom": 42, "magnetic_order": "none"}, "notes_on_the_results": {"notes": ["Within 1.5 eV of the Fermi level the density of states, per eV and atom and averaged over about 0.1 eV, is highest (0.67) at the lower end of that range. Within 1.5 eV of the Fermi level it is lowest (0.12) at +0.55 eV."]}, "run_times": {"this_property": ["Our DFT code, r²SCAN single point with density of states (8 atoms, 400 k-points, 2,268-point k-mesh for the density of states): 36 s on 4 vCPUs (AMD EPYC)."]}}